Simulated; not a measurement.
{"formula": "Eu2H2ICl", "space_group": "P4mm", "property": "orbital make-up of the electronic states", "method": {"name": "r²SCAN, with Löwdin's projections of the states", "program": "our DFT code", "known_error": "In our tests on 61 crystals, our DFT code and VASP agreed within 0.05 eV on a centre and 1 point on a share nine times in ten, but another choice of orbitals often changes a share by 10 to 60% of itself, and typically moves a centre by 0.1 eV, or by 0.3 for an early metal's d and 0.7 for a metal's p."}, "notes": ["Our DFT code projects the states on free atoms' orbitals, made orthogonal by Löwdin's method, and our own script averages over energy, so counts and shares are approximate.", "A shell's centre is the mean energy of the middle 80% of its filled states, over all its element's atoms, and its marks are the means around their 10% and 90% points. Its count includes its share of the bonds, so a formally empty shell has one too.", "Energies are from the valence-band top, and states are counted down to −12 eV, or −17 for Eu 5d, I 5p and Cl 3p. A shell may have gaps between its marks, so its centre is a mean and needn't be a level. Weight in a distant band can pull a mark far out, and the centre too.", "The shares of the highest filled and the lowest empty state are means over any states that are degenerate with them. Those within 0.3 eV can differ, since a flatter band nearby can outweigh that state.", "The rest of the states lies in shells that aren't named, such as most elements' outer s, or in no orbital, as between the atoms. Most metals' empty p shells aren't projected on, so their neighbours' counts and shares take in part of that weight.", "The d shell of Eu is wide enough to take in part of the neighbours' states, so its weight in the filled states can be too high.", "These states are calculated without spin–orbit coupling, which would split Eu 4f and I 5p.", "The remaining notes are on the crystal's structure and ground state.", "r²SCAN can make the volume of a compound of divalent Eu 5% too small.", "r²SCAN puts europium's filled 4f states too high, so the real gap may be much wider than r²SCAN's.", "With spin–orbit coupling a gap in r²SCAN is usually too narrow, so it needn't be nearer the real one than the gap without.", "r²SCAN can choose the wrong magnetic order, or give one to a crystal that really has none."], "values": {"filled_shells": {"Eu 5d": {"electrons_per_atom": 1.2, "centre_eV": -4.58, "lower_mark_eV": null, "upper_mark_eV": -2.8}, "Eu 4f": {"electrons_per_atom": 7.0, "centre_eV": -0.12, "lower_mark_eV": -0.2, "upper_mark_eV": 0.0}, "H 1s": {"electrons_per_atom": 1.2, "centre_eV": -4.07, "lower_mark_eV": -5.8, "upper_mark_eV": -3.5}, "I 5p": {"electrons_per_atom": 5.2, "centre_eV": -4.27, "lower_mark_eV": -5.5, "upper_mark_eV": -3.4}, "Cl 3p": {"electrons_per_atom": 5.4, "centre_eV": -5.54, "lower_mark_eV": -6.3, "upper_mark_eV": -4.2}}, "shares_within_0.3_eV_of_the_valence_band_top_percent": {"Eu 4f": 98, "Eu 5d": 1}, "shares_within_0.3_eV_of_the_conduction_band_bottom_percent": {"Eu 5d": 76, "Eu 4f": 9, "I 5p": 2, "Cl 3p": 1, "the rest": 11}, "shares_of_the_highest_filled_state_percent": {"Eu 4f": 99, "I 5p": 1}, "shares_of_the_lowest_empty_state_percent": {"Eu 5d": 85, "Eu 4f": 11, "the rest": 4}, "other_spins_edge_below_the_valence_band_top_eV": 2.92, "other_spins_edge_above_the_conduction_band_bottom_eV": 0.52, "top_and_bottom_have_opposite_spins": false}, "structure": {"cell": {"a": 4.107, "c": 7.869}, "sites": [["Eu", "1a", 0, 0, 0], ["Eu", "1b", 0.5, 0.5, 0.336], ["H", "2c", 0.5, 0, 0.1824], ["I", "1a", 0, 0, 0.5514], ["Cl", "1b", 0.5, 0.5, 0.8933]], "relaxed_in": "r²SCAN", "starting_structure": "a calculated one from the Open Quantum Materials Database"}, "ground_state": {"method": "r²SCAN", "program": "our DFT code", "energy_above_hull_meV_per_atom": 15, "magnetic_order": "ferromagnetic"}, "notes_on_the_results": {"notes": ["Part of Eu 5d lies far down, among the s bands, which pull its lower mark down to −8.5 eV, so that isn't given as a value."]}, "run_times": {"this_property": ["Our DFT code, r²SCAN single point with density of states (6 atoms, 196 k-points, 1,372-point k-mesh for the density of states, spin-polarised): 24 s on 16 vCPUs (Intel Xeon)."]}}